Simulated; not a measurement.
{"formula": "HgMnTiI6", "space_group": "P312", "property": "magnetic ground state among collinear orders", "method": {"name": "r²SCAN+U+rVV10 (U = 1.7 eV on Mn and 1.4 eV on Ti)", "program": "dft", "known_error": "On oxides and halides with a U in our tests, it told rightly whether a magnet has a net moment or is an antiferromagnet in 158 of 184, missed measured ordered moments by 0.3 μB on average, and gave an order to 10 of 11 that really have none. Its competing phases and elements may have used any of our builds. Put on one zero, their energies agreed within 0.13 meV per atom in nine of ten, but about one magnetic run in fifty ended in another state."}, "notes": ["The moments are spins alone, and a site's is that within a sphere whose radius is about 0.4 of its atom's shortest bond.", "The values with spin–orbit coupling rest on a further run, with no atom moved and the spins started along c. All the others leave it out."], "caution": "Some of these results are doubtful; see the notes after them.", "values": {"magnetic_order": "antiferromagnetic", "kind_of_order_is_decided_in_this_method": true, "net_moment_μB_per_formula_unit": 0.0, "site_moments_μB": {"Mn": [4.58, -4.58], "Ti": [1.57, -1.57]}, "with_spin_orbit": {"sizes_of_spin_moments_μB": {"Mn": 4.58, "Ti": 1.56}}, "without_it_on_the_same_k_points": {"sizes_of_spin_moments_μB": {"Mn": 4.58, "Ti": 1.56}}, "list_of_orders": [{"order": "the ground state's order (spins opposed in 1/3 of the Mn–Ti pairs at 4.23 Å and all of the Mn–Mn pairs at 6.68 Å)", "energy_meV_per_magnetic_atom": -17.6}, {"order": "spins opposed in none of the Mn–Ti pairs at 4.23 Å and all of the Mn–Mn pairs at 6.68 Å", "energy_meV_per_magnetic_atom": -16.2}, {"order": "spins opposed in 2/3 of the Mn–Ti pairs at 4.23 Å and none of the Mn–Mn pairs at 6.68 Å", "energy_meV_per_magnetic_atom": -15.0}, {"order": "Mn opposed to Ti (spins opposed in all of the Mn–Ti pairs at 4.23 Å and none of the Mn–Mn pairs at 6.68 Å)", "energy_meV_per_magnetic_atom": -8.6}, {"order": "parallel spins", "energy_meV_per_magnetic_atom": 0}]}, "structure": {"cell": {"a": 7.311, "c": 6.692}, "sites": [["Hg", "1a", 0, 0, 0], ["Mn", "1d", "1/3", "2/3", 0.5], ["Ti", "1f", "2/3", "1/3", 0.5], ["I", "6l", 0.3492, -0.0013, 0.7463]], "relaxed_in": "r²SCAN+U+rVV10 (U = 1.7 eV on Mn and 1.4 eV on Ti)", "starting_structure": "a calculated one from the Alexandria database"}, "ground_state": {"method": "r²SCAN+U+rVV10", "program": "dft", "energy_above_hull_meV_per_atom": 102}, "notes_on_the_results": {"notes": ["By their coarse meshes of k-points, the list's energies can be several meV off.", "The crystal's relaxation moved far from the starting structure.", "The crystal's strongest bonds, judged by their lengths, formed layers before its relaxation, and now form a three-dimensional network.", "Spins are opposed in 1/3 of the Mn–Ti pairs at 4.22 Å. The spins form (101) layers 1.5 to 3.1 Å apart, two up and two down.", "This is the lowest state found from 14 collinear starts. The list's distances and energies, per Mn or Ti atom, are from rougher runs with fewer k-points, on the structure relaxed from parallel spins. With the two compared states relaxed and with the full k-points, this state lies 18.7 meV per Mn or Ti atom below parallel spins. The list leaves out further states, from −14.8 up.", "In its magnetic order, a distortion strains the crystal by up to 0.5% and shifts atoms by up to 0.02 Å, which is averaged out in the structure that is given.", "The electrons with a U may settle in several states, and this is the lowest that a search found in this cell.", "The crystal comes out as a metal with its U, which suits insulators: a U favours moments, and an order of charges or orbitals that would open a gap can be missed."]}}